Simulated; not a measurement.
{"formula": "Ba3Sr4O7", "space_group": "Immm", "property": "point defect", "of": {"defect": "Ni on Sr's site", "site_is_one_of": [["Sr", "4i", 0, 0, 0.2852], ["Sr", "4i", 0, 0, 0.4282]]}, "method": {"name": "r²SCAN supercell at one k-point, searched from several starting structures in PBEsol, corrected for its size, and set against HSE06's band edges", "program": "VASP 6.6.1, with our DFT code for the band edges and the permittivity, and pydefect 0.10.1 for the correction", "known_error": "Twenty-nine levels of Ti to Cu, nearly all in tetrahedral semiconductors, were 0.2 eV from measured ones on average, but both in gaps of over 3.5 eV were 0.8 too high; formation energies were 0.5 eV off for Schottky and Frenkel pairs, nearly all in halides, and a like calculation of neutral oxygen vacancies was 0.8 eV off."}, "notes": ["Charges from +2 to −2 were calculated, in a supercell of 84 atoms whose images lie 11.3 Å apart. There, at one mean-value k-point, away from Γ, VASP relaxed 26 defect structures with PBEsol, and then, with r²SCAN, the best at each charge that the defect held. A relaxation stops, often at its first step in the second functional, once it is predicted to gain under 4 meV more in the first or 8 meV in the second, and that gain is counted. One that runs out of steps may have up to 50 meV left. The size correction (after Kumagai and Oba) uses a static permittivity of 28 to 43 by axis.", "An electron that might trap itself beside it wasn't sought. Only the nearest neighbours are listed, so longer bonds may be left out.", "The remaining notes are on the crystal's structure and ground state.", "The gap in r²SCAN is typically 20 to 30% too narrow, by our tests."], "caution": "Some of these results are doubtful; see the notes after them.", "values": {"stable_charges": null, "transition_levels": null, "formation_energy_with_fermi_level_at_valence_band_top_eV": null, "formation_energy_with_fermi_level_in_mid_gap_eV": null}, "structure": {"cell": {"a": 3.763, "b": 5.336, "c": 26.466}, "sites": [["Ba", "2a", 0, 0, 0], ["Ba", "4i", 0, 0, 0.1451], ["Sr", "4i", 0, 0, 0.2852], ["Sr", "4i", 0, 0, 0.4282], ["O", "2d", 0.5, 0, 0.5], ["O", "4j", 0.5, 0, 0.0735], ["O", "4j", 0.5, 0, 0.2221], ["O", "4j", 0.5, 0, 0.3597]], "relaxed_in": "r²SCAN", "starting_structure": "a calculated one from the Materials Project"}, "ground_state": {"method": "r²SCAN", "program": "our DFT code", "energy_above_hull_meV_per_atom": 36, "magnetic_order": "none"}, "notes_on_the_results": {"notes": ["The band edges are HSE06's, by our DFT code, 3.9 eV apart. Aligned by the mean electrostatic potential, HSE06's valence-band top lies 0.75 eV below r²SCAN's, and its conduction-band bottom 0.33 eV above r²SCAN's, whose gap is 2.78 eV with the supercell's settings. Unless it is said below, a deep level stays put while those edges move, so its depth changes by that edge's shift.", "The defect's levels aren't settled, since at a charge of −2 a run didn't finish or didn't settle.", "The study goes on without counting those runs of the defect, so none of the numbers below is settled. As the Fermi level rises through the gap, the defect's charge goes from +2 to +1, then 0, then −1, then −2. (+2/+1) lies 0.33 eV above the valence-band top and 3.53 eV below the conduction-band bottom. (+1/0) lies 0.96 eV above the valence-band top and 2.89 eV below the conduction-band bottom. (0/−1) lies 1.85 eV above the valence-band top and 2.01 eV below the conduction-band bottom. (−1/−2) lies 3.40 eV above the valence-band top and 0.45 eV below the conduction-band bottom.", "At a charge of 0, with two unpaired electrons and 78% of the atoms' spin on one Ni, it has 2 O at 1.78 Å, where Sr had 6 O at 2.52 to 2.73 Å (of which 4 O are now 3.02 to 3.70 Å away), and lies 0.9 Å off the site. At a charge of −1, with one unpaired electron and 87% of the atoms' spin on one Ni, it has 2 O at 1.83 Å, where Sr had 6 O at 2.52 to 2.73 Å (of which 4 O are now 3.17 to 3.87 Å away), and lies 1.1 Å off the site. At a charge of +1, with three unpaired electrons and 66% of the atoms' spin on one Ni, it has 4 O at 1.88 to 2.09 Å, where Sr had 6 O at 2.52 to 2.73 Å (of which 2 O are now 3.40 to 3.59 Å away), and lies 0.7 Å off the site, and one O atom has moved 1.0 Å towards the defect's site. At a charge of +2, it has 5 O at 1.86 to 2.02 Å, where Sr had 6 O at 2.52 to 2.73 Å (of which 1 O is now 3.30 Å away), and 2 O atoms have moved 0.8 Å towards the defect's site. At a charge of −2, it has 2 O at 1.92 Å, where Sr had 6 O at 2.52 to 2.73 Å (of which 4 O are now 3.25 to 4.02 Å away), and lies 1.2 Å off the site.", "Formation energy, not settled: 1.93 eV with the Fermi level in mid-gap (0.71 eV at the valence-band top and −0.45 eV at the conduction-band bottom), under the conditions of growth that favour the defect most, with chemical potentials, counted from the elements at 0 K, of −1.19 eV for Ni and −4.41 eV for Sr, in equilibrium with solid BaO from the Materials Project, solid SrO from the Materials Project and solid BaNiO₂ from the Materials Project. Where the energy is below zero, the defect would form until it had moved the Fermi level. These energies put the crystal 36 meV per atom above its competing phases of other formulas, so it is taken as level with them, which narrows the chemical potentials' range or fixes them.", "At a charge of 0 the defect can capture an electron from the conduction-band bottom, which frees 2.01 eV. Its luminescence isn't settled, since its levels aren't, so these numbers are only for information. The atoms then move, by 2.8 amu^½ Å in mass-weighted distance, and give 0.93 eV to phonons, so the emission peaks at 1.08 eV. Of that relaxation, 0.38 eV is the correction for the cell's size, mostly for the ions' polarisation beyond it. The motion and its forces are only those within the cell. By the forces that set off that motion, the phonons' mean energy is 50 meV, and so the Huang–Rhys factor is 19. That makes the band 0.51 eV wide at half its height in the cold, and 0.59 eV at 300 K. The two states' parabolas cross 0.31 eV up, which is the classical barrier to capture without light. Any error in HSE06's gap passes into these energies.", "At a charge of +2, +1 and −2 at least one starting structure didn't settle, or rearranged the whole cell, and is left out. It didn't settle on every site, so a lower one may have been missed. Where Ni has a partly filled d or f shell, its levels are less sure, since r²SCAN misplaces such a shell. At a charge of +2 a state with four unpaired electrons lay lowest in PBEsol, but had some of its charge in a band. So the one that was kept, with no unpaired electrons, may be an excited state, and that charge more stable than it seems."]}, "run_times": {"this_property": ["Our DFT code, r²SCAN single point (14 atoms, 48 k-points): 7 s on 4 vCPUs (Intel Xeon 6975P-C).", "Our DFT code, HSE06 single point with band energies (14 atoms, 49 k-points, bands at 3 k-points): 86 s on 16 vCPUs (AMD EPYC).", "Our DFT code, r²SCAN single point with band energies (14 atoms, 120 k-points, bands at 4 k-points): 12 s on 4 vCPUs (Intel Xeon 6975P-C).", "Our DFT code, r²SCAN DFPT Γ-point phonons, permittivity and Born charges with their ground state (14 atoms, 49 k-points, further k-points of its own for the field's response): 91 s on 4 vCPUs (Intel Xeon 6975P-C).", "pydefect, finite-size charge corrections, 24 runs: 2 to 4 s each on 4 vCPUs, summing to 61 s.", "Its runs, timed or not, include those on the perfect crystal, and any on an element, but not those behind its hull of competing phases."]}}